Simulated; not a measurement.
{"formula": "TiBO3", "space_group": "C2/c", "property": "band gap and magnetic moments under pressure", "method": {"name": "r²SCAN+U (U = 1.4 eV on Ti), from cells of slightly less and more volume with the shape and atoms relaxed, at 0 K", "program": "dft", "known_error": "In our tests of r²SCAN on nine mostly stiff crystals without moments, the gap's dE/d ln V was on average 1.0 eV from the measured one and its dE/dP 7 meV per GPa, though a soft crystal's error per GPa can be many times that, and those tests say nothing of a magnet's slopes."}, "notes": ["The remaining notes are on the crystal's structure and ground state.", "r²SCAN+U can choose the wrong magnetic order, or give one to a crystal that really has none.", "A U can give moments to a compound with one d electron that really has none, as it does the metal SrVO₃, and VO₂, whose ions really pair.", "With a U, an order of the d orbitals can distort a crystal far more than it really does."], "caution": "Some of these results are doubtful; see the notes after them.", "structure": {"cell": {"a": 8.184, "b": 4.633, "c": 5.675, "beta": 118.16}, "sites": [["Ti", "4c", 0.25, 0.25, 0], ["B", "4e", 0, 0.2503, 0.25], ["O", "4e", 0, 0.5467, 0.25], ["O", "8f", 0.1458, 0.0997, 0.2514]], "relaxed_in": "r²SCAN+U (U = 1.4 eV on Ti)", "starting_structure": "a measured one from the Crystallography Open Database"}, "values": {"gap_slope_with_pressure_meV_per_GPa": -7.4, "gap_slope_with_log_volume_eV": 1.36, "least_direct_gap_slope_with_log_volume_eV": 0.99, "log_moment_slope_with_log_volume": 0.15, "hydrostatic_bulk_modulus_GPa": 183}, "ground_state": {"method": "r²SCAN+U", "program": "dft", "energy_above_hull_meV_per_atom": 0, "band_gap_eV": 1.56, "magnetic_order": "ferromagnetic", "kind_of_order_is_decided_in_this_method": false}, "notes_on_the_results": {"notes": ["With 2% less and more volume (steps of 0.02 in ln V), and the shape and atoms relaxed, in the same magnetic order, the pressure changes by +3.82 and −3.51 GPa, which is a bulk modulus of 183 GPa. Each 1% of volume changes a by 0.22%, b by 0.23% and c by 0.50%, and the angles too.", "The r²SCAN+U gap changes by −28 meV when squeezed and by +27 meV when stretched, so dE/d ln V is 1.36 eV and dE/dP is −7.4 meV per GPa.", "The least direct gap changes by −20 meV when squeezed and by +20 meV when stretched, so its dE/d ln V is 0.99 eV and its dE/dP is −5.4 meV per GPa.", "The integral of the spin density's size, which is 0.21 μB per atom, changes by −0.29% when squeezed and by +0.31% when stretched, so d ln m/d ln V is 0.15. The net moment doesn't change.", "Its elastic constants didn't settle whether the structure is mechanically stable, and these results are for it with its symmetry kept.", "A slope of under 1 eV in the volume is within the method's error, so even its sign is unsure.", "The remaining notes are on the crystal's structure and ground state.", "The crystal's relaxation began in space group R-3c with 10 atoms in the primitive cell, and didn't keep that symmetry.", "The magnetic order is undecided, since the lowest states are too close to rank with confidence.", "The gap depends on the order: in r²SCAN+U and on the same k-points, another state, with opposed spins and no net moment, has a gap that is 0.28 eV wider."]}, "run_times": {"this_property": ["r²SCAN+U relaxation in a fixed cell, 7 runs (10 atoms, 400 k-points, spin-polarised): from 10 s (1 step) to 38 s (5 steps) on 16 vCPUs (AMD EPYC), summing to 2.5 min.", "r²SCAN+U single point with band energies, 3 runs (10 atoms, 400 k-points, bands at 90 k-points, spin-polarised): 11 to 14 s each on 16 vCPUs (AMD EPYC), summing to 36 s.", "Together these used 50 vCPU-minutes."]}}